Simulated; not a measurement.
{"formula": "SnSb2Te4", "space_group": "R-3m", "property": "vacancy", "of": {"defect": "Sb vacancy", "ends_as": "Sn on Sb's site, 4.6 Å from a vacancy of Sn", "charge": 0}, "method": {"name": "r²SCAN+rVV10 supercell, relaxed in a fixed cell", "program": "dft", "known_error": "In 25 pure metals the vacancy's energy was 0.3 eV from the measured one on average and up to 1.1 eV off, and five vacancies other than O's in compounds with a gap were 0.2 to 1.1 eV too low; no alloy or metallic compound was checked, and of magnetic compounds only two oxides, whose O vacancies were 0.3 and 0.9 eV too high."}, "notes": ["It is in a supercell of 63 atoms that repeats every 13.0 Å.", "This functional tends to spread holes that may really be localised, with a distortion and a deep level, and no starting structure was made to localise a single one.", "Only the neutral defect was calculated, though in a crystal with a gap a charged one may cost less.", "The values leave out spin–orbit coupling.", "The remaining notes are on the crystal's structure and ground state.", "Without spin–orbit coupling, a narrow gap in r²SCAN+rVV10 of a compound of Sb, Te, Hg or Tl can be too wide as well as too narrow.", "With spin–orbit coupling a gap in r²SCAN+rVV10 is usually too narrow, so it needn't be nearer the real one than the gap without."], "caution": "Some of these results are doubtful; see the notes after them.", "values": {"formation_energy_with_its_atom_put_in_its_element_eV": -0.03, "the_same_with_no_atom_moved_eV": 0.9, "element_as": "rhombohedral Sb (space group R-3m)", "change_of_net_moment_muB": null}, "structure": {"cell": {"a": 4.337, "c": 41.917}, "sites": [["Sn", "3a", 0, 0, 0], ["Sb", "6c", 0, 0, 0.4254], ["Te", "6c", 0, 0, 0.1317], ["Te", "6c", 0, 0, 0.2884]], "relaxed_in": "r²SCAN+rVV10", "starting_structure": "a calculated one from the Materials Project"}, "ground_state": {"method": "r²SCAN+rVV10", "program": "dft", "energy_above_hull_meV_per_atom": 1, "magnetic_order": "none"}, "notes_on_the_results": {"notes": ["Since its energy is below zero, the perfect crystal would give up some Sb to the element.", "Relaxing moves the nearest atoms: 6 Te by 0.01 Å inwards on average. One Sn atom moves into the empty site and leaves its own, so the defect is an antisite, 4.6 Å from a vacancy of Sn. The distances that shorten by 0.4 Å or more, to under 3.6 Å, are 1 Sn–Te from 5.52 to 3.02 Å, 2 Sn–Te from 7.02 to 3.03 Å and 1 Sn–Te from 5.35 to 3.17 Å.", "It has no moment in this cell, where both spins share an odd number of electrons equally, though a lone vacancy would have at least one unpaired. The crystal's gap in r²SCAN+rVV10 is 0.34 eV, and the vacancy leaves 3.0 holes in the valence band or near it. Electrons or holes crowd the band of so small a cell, and an estimate of that, 0.72 eV, has been taken off the energy. Even so, the vacancy's energy can lie 0.5 eV from a lone one's.", "A learned potential (PET-OMat) gave DFT its first guess, and found no other low minimum by pushing the atoms around this vacancy. Five further starting structures for DFT had a new bond between two of the vacancy's anions, or one anion moved into the empty site. Those gave no clearly lower form. The potential also relaxed nearby atoms of other elements into the empty site. Only its lowest result was a further starting structure for DFT, with one Sn moved in from 4.6 Å away. That led to the lowest form. No run began with a new bond between the anions around the site that the Sn left, which might lower the form with the moved Sn. A form with the site still empty could persist behind a barrier, which wasn't calculated. Such a search can miss a still lower form. Also relaxed: the same site from its first guess, 0.36 eV higher (its largest move is Sb's 0.15 Å); the same site from a starting structure with an anion in the empty site, 1.80 eV higher (its largest move is Te's 2.66 Å and its shortest new contact is Te–Te at 2.84 Å). Part of that comparison is only on the relaxation's coarser k-points."]}, "run_times": {"this_property": ["The learned potential PET-OMat, relaxations of a supercell with a vacancy (62 atoms, 1 defect position): 68 s on 16 vCPUs (Intel Xeon).", "r²SCAN+rVV10 relaxation in a fixed cell (62 atoms, 6 k-points, 5 steps): 5 s on one H100 GPU.", "r²SCAN+rVV10 relaxation in a fixed cell, 2 runs (6 k-points, 5 steps): 59 s (62 atoms) and 2.3 min (63 atoms) on 16 vCPUs (Intel Xeon).", "r²SCAN+rVV10 single point, 3 runs (62 atoms): from 5 s (3×3×3 k-mesh) to 6 s (6 k-points, spin-polarised) on one H100 GPU, summing to 16 s.", "r²SCAN+rVV10 single point, 3 runs: from 6 s (7 atoms, 54 k-points) to 73 s (62 atoms, 6 k-points) on 4 vCPUs, summing to 95 s.", "r²SCAN+rVV10 single point, 5 runs (62 atoms): from 1.8 min (3×3×3 k-mesh) to 4.7 min (6 k-points, spin-polarised) on 16 vCPUs (Intel Xeon), summing to 14 min.", "r²SCAN+rVV10 relaxation in a fixed cell, 6 runs (62 atoms, 6 k-points): from 48 s (8 steps) to 4.0 min (spin-polarised, 10 steps) on 16 vCPUs, summing to 13 min.", "r²SCAN+rVV10 single point, 10 runs (62 atoms, 6 k-points, spin-polarised): 43 s to 2.0 min each on 16 vCPUs, summing to 13 min.", "Together these used 12 vCPU-hours and 22 s of an H100.", "Its runs, timed or not, include those on the perfect crystal, but not any shared ones behind its element's energy.", "Besides those, the learned potential PET-OMat, relaxations with an atom of another element moved into the empty site: 10 min on 16 vCPUs (AMD EPYC), for 64 vacancies at once."]}}